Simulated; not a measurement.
{"formula": "NiTi2O2(PO4)2", "space_group": "P2_1/c", "property": "relaxed structure and formation energy", "method": {"name": "r²SCAN+U (U = 2.4 eV on Ni and 1.4 eV on Ti)", "program": "dft", "known_error": "On oxides and halides with a U in our tests, it missed measured formation enthalpies by 0.03 eV per atom and volumes by 1% on average. Its competing phases and elements may have used any of our builds. Put on one zero, their energies agreed within 0.13 meV per atom in nine of ten, but about one magnetic run in fifty ended in another state."}, "notes": ["A learned potential took the relaxation's first steps, and DFT finished it. No distortion of lower symmetry was looked for, except any that an order of spins or orbitals brings, so the crystal may be unstable against one.", "The hull is built from a list of measured and predicted phases of these elements, in the same method. Most of those were relaxed by a learned potential and then loosely by DFT, which in a few left the potential's cell as it was.", "The energies of the metals with a U, and of O₂, F₂ and Cl₂, each have a shift that is fitted to measured formation enthalpies.", "A label such as O1 counts that element's sites, in the structure's order.", "A crystal with this formula and space group has been made, but this one began from another, predicted structure, and needn't have the same arrangement of atoms.", "The formation energy is relative to Ni's fitted energy, Ti's fitted energy, black P (measured enthalpies usually start from red P or else from white P, which lies higher) and O₂'s fitted energy.", "Our list of phases has no other structure of this formula, so none was compared.", "In our tests on oxides of divalent Mn or Ni, the gap in r²SCAN with a U was mostly too narrow, by up to 1.8 eV.", "r²SCAN+U can choose the wrong magnetic order, or give one to a crystal that really has none."], "caution": "Some of these results are doubtful; see the notes after them.", "structure": {"cell": {"a": 6.464, "b": 7.334, "c": 7.293, "beta": 90.91}, "sites": [["Ni", "2a", 0, 0, 0], ["Ti", "4e", 0.2612, 0.2234, 0.3421], ["P", "4e", 0.2458, 0.6258, 0.1289], ["O", "4e", 0.0616, 0.743, 0.6263], ["O", "4e", 0.2239, 0.0016, 0.7965], ["O", "4e", 0.2249, 0.1623, 0.1119], ["O", "4e", 0.2474, 0.5119, 0.9528], ["O", "4e", 0.4446, 0.7374, 0.1434]], "relaxed_in": "r²SCAN+U (U = 2.4 eV on Ni and 1.4 eV on Ti)", "before_relaxation": {"source": "a calculated one from the Alexandria database", "space_group": "P2_1/c", "cell": {"a": 6.518, "b": 7.399, "c": 7.404, "beta": 91}, "sites": [["Ni", "2a", 0, 0, 0], ["Ti", "4e", 0.2619, 0.2223, 0.3401], ["P", "4e", 0.245, 0.6234, 0.1294], ["O", "4e", 0.062, 0.7446, 0.6249], ["O", "4e", 0.2225, 0.0035, 0.7961], ["O", "4e", 0.2251, 0.16, 0.1136], ["O", "4e", 0.2477, 0.5095, 0.9546], ["O", "4e", 0.4447, 0.7339, 0.1446]]}}, "values": {"formation_energy_eV_per_atom": -2.706, "energy_above_hull_meV_per_atom": 0, "band_gap_eV": 3.41, "gap_is_direct": true, "least_direct_gap_eV": 3.41, "density_g_per_cm3": 3.62, "volume_Å3_per_atom": 11.52, "magnetic_order": "ferromagnetic", "kind_of_order_is_decided_in_this_method": false, "net_moment_μB_per_formula_unit": 2.0, "dimensions_of_bonding": 3, "is_polar": false, "nearest_neighbours_Å": {"P–O": 1.53, "Ti–O": 1.75, "Ni–O": 2.04}, "neighbours": {"Ni": "6 O (4 at 2.04 and 2 at 2.09 Å) [NiO₆ octahedron, angles 77 to 103°]", "Ti": "6 O at 1.75 to 2.16 Å [TiO₆ octahedron, uneven bonds, angles 75 to 101°]", "P": "4 O (3 at 1.53 and 1 at 1.55 Å)", "O1 and O2": "1 P at 1.53 to 1.55 Å, 1 Ni at 2.04 to 2.09 Å and 1 Ti at 2.06 to 2.12 Å", "O3": "2 Ti at 1.75 and 2.16 Å and 1 Ni at 2.04 Å", "O4 and O5": "1 P at 1.53 Å and 1 Ti at 1.91 Å (P–O–Ti 144 to 148°)"}, "shortest_distances_of_other_pairs_Å": {"Ni–Ti": 2.89, "Ti–Ti": 3.67}, "lowest_mixture_of_other_formulas": [{"formula": "Ti2O(PO4)2", "space_group": "C2/m", "share_of_atoms": 0.578, "formation_energy_eV_per_atom": -2.893, "structure_is_by_analogy": true}, {"formula": "Ni3(PO4)2", "space_group": "P2_1/c", "share_of_atoms": 0.289, "formation_energy_eV_per_atom": -1.996, "structure_is_from": "the Materials Project"}, {"formula": "TiO2", "space_group": "I4_1/amd", "share_of_atoms": 0.133, "formation_energy_eV_per_atom": -3.301, "structure_is_from": "the Materials Project"}], "energy_above_that_mixture_meV_per_atom": -18}, "notes_on_the_results": {"notes": ["The lowest orders that were compared lie within 1 meV per magnetic atom of each other, so in this method the crystal would order only below about 10 K, if at all, unless other pairs of spins couple more strongly.", "Through its 6 O, Ni shares faces with 2 Ti, and corners with 2 Ti and 4 P. Through its 6 O, Ti shares a face with 1 Ni, and corners with 1 Ni, 2 Ti (Ti–O–Ti 140°) and 4 P. Through its 4 O, P shares corners with 2 Ni and 4 Ti.", "The TiO₂ in the mixture lies 8 meV per atom below its usual form, which is in space group P4_2/mnm (COD 9001681).", "The relaxed crystal is itself among the listed phases, one from the Materials Project, and the Materials Project or the COD lists a sample in its space group.", "The magnetic order is undecided, since the lowest states are too close to rank with confidence.", "The gap depends on the order: in r²SCAN+U and on the same k-points, another state, with opposed spins and no net moment, has a gap that is 0.08 eV wider.", "Occupations of the d shells' natural orbitals, out of 1 for each spin, with U = 2.4 eV on Ni and 1.4 eV on Ti: Ni, majority 1.00 × 3, 0.99 × 2 and minority 1.00 × 2, 0.99, 0.14, 0.12; Ti, majority 0.30, 0.24, 0.21, 0.19, 0.13 and minority 0.30, 0.24, 0.21, 0.17, 0.13.", "The band gap is direct, at Γ. Both edges of the gap belong to the majority spin. The conduction bands are as low at a point near k = (0.3, 0, 0.08), to within 0.01 eV. Here k is in the reciprocal axes of the conventional cell."]}, "run_times": {"relaxation_and_ground_state": ["The learned potential PET-OMat, first guess at the structure, which DFT may not use (30 atoms): 16 s on 4 vCPUs (AMD EPYC).", "r²SCAN+U single point, 13 runs (spin-polarised): from 8 s (30 atoms, 3×3×3 k-mesh, light settings) to 39 s (30 atoms, 108 k-points) on 16 vCPUs, summing to 3.6 min.", "r²SCAN+U single point, 2 runs (30 atoms, light settings): 11 s (3×3×3 k-mesh) and 19 s (16 k-points, spin-polarised) on 4 vCPUs (AMD EPYC).", "r²SCAN+U relaxation (30 atoms, 36 k-points, spin-polarised, 6 steps): 22 s on 16 vCPUs (AMD EPYC).", "r²SCAN+U single point with band energies, 2 runs (30 atoms, 108 k-points, spin-polarised): 28 s (bands at 16 k-points) and 47 s (bands at 76 k-points) on 16 vCPUs (AMD EPYC).", "Together these used 87 vCPU-minutes."]}}